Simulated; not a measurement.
{"formula": "CrAlSi", "space_group": "Fdd2", "property": "electric field gradients and quadrupole couplings", "method": {"name": "r²SCAN", "program": "dft", "known_error": "In our tests on 74 crystals, none a known magnet or with a U, 83 quadrupole couplings lay typically 10% from the measured ones, but small ones can be far off, and in four salts with nearly degenerate d orbitals Fe's Mössbauer splittings were mostly 1.6 to 3 times too large."}, "notes": ["The gradients are for atoms at rest. Vzz is the tensor's principal value of largest size. A coupling is the size of eQVzz/h, for the isotope's tabulated quadrupole moment Q (Stone, IAEA, INDC(NDS)-0833, 2021).", "The gradients are those of the magnetic state, whose order, uneven filling of the orbitals or slight distortion can give a site a gradient or an asymmetry that the structure's symmetry forbids. Where it makes a site's atoms differ, the largest is given. An NQR line leaves out the hyperfine field of that order, which would split it.", "The remaining notes are on the crystal's structure and ground state.", "r²SCAN puts the magnetic metals Cr, Fe and Co too low in energy beside many of their compounds, so one that has been made can seem unstable, most of all where that element is among its competing phases.", "r²SCAN can give a metal moments that are too large, or that the real one lacks, and can choose the wrong order."], "caution": "Some of these results are doubtful; see the notes after them.", "values": {"sites": {"Cr": {"Vzz_1e21_V_per_m2": -1.95, "asymmetry": 0.23, "isotope": "53Cr", "quadrupole_coupling_size_MHz": 7.09, "highest_NQR_line_MHz": 3.57}, "Al": {"Vzz_1e21_V_per_m2": -1.99, "asymmetry": 0.05, "Vzz_axis": "at 22° to its shortest bond (to Cr)", "isotope": "27Al", "quadrupole_coupling_size_MHz": 7.04, "highest_NQR_line_MHz": 2.11}, "Si": {"Vzz_1e21_V_per_m2": -2.12, "asymmetry": 0.33}}}, "structure": {"cell": {"a": 4.58, "b": 8.453, "c": 7.88}, "sites": [["Cr", "8a", 0, 0, 0], ["Al", "8a", 0, 0, 0.3338], ["Si", "8a", 0, 0, 0.6722]], "relaxed_in": "r²SCAN", "starting_structure": "a calculated one from the Alexandria database"}, "ground_state": {"method": "r²SCAN", "program": "dft", "energy_above_hull_meV_per_atom": 63, "magnetic_order": "ferromagnetic"}, "notes_on_the_results": {"notes": ["Among the atoms of Al, Vzz lies along 2 different directions.", "By Löwdin's projections, Al's p orbital along the axis of Vzz holds 0.82 electrons, and the two across it 0.70 each on average. These counts move charge from anions to cations, so they compare only between sites with like neighbours, and to about 0.03 electron. In our tests an imbalance of under 0.2 electron followed the gradient poorly.", "At Cr and Si, a coarser mesh of k-points may change the gradient by up to a quarter, or by 0.04 × 10²¹ V/m² where it is small."]}, "run_times": {"this_property": ["r²SCAN single point with electric field gradients, 2 runs (6 atoms, spin-polarised): 36 s (14×14×14 k-mesh) and 53 s (5,324 k-points) on 16 vCPUs (AMD EPYC).", "r²SCAN single point (6 atoms, 1,215 k-points, spin-polarised): 65 s on 4 vCPUs (AMD EPYC).", "Together these used 28 vCPU-minutes."]}}